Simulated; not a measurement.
{"property": "core-level binding energies and their shifts (XPS)", "surface": "bare CoSi₂(111), ending in a Si–Co–Si trilayer", "species": "AlMeCl2 (dichloro(methyl)aluminium), after a reaction on the surface. It is split into AlCl2 (bonded to the surface's Co) and CH3 (bonded to the surface's Si). Within the adsorbate 1 Al–C bond opened.", "structure_from": "r²SCAN+rVV10 in our DFT code relaxed it, after a search with a learned potential. That search was for the whole adsorbate and met this product on the way, so other products may lie lower, and the barrier to it wasn't calculated. In that functional it lies at -2.15 eV from the clean slab and the free adsorbate.", "series": ["Core levels of the products of the adsorption of the methylaluminium chlorides on bare CoSi₂(111), ending in a Si–Co–Si trilayer, changing the number of Cl", "Core levels of the products of the adsorption of compounds of Al on bare CoSi₂(111), ending in a Si–Co–Si trilayer, changing the ligands", "Core levels of the products of the adsorption of AlMeCl2 on bare silicides and aluminides, changing the compound"], "slab": "The slab was cut from the bulk crystal, with 3 Si–Co–Si trilayers. The lowest is held at the bulk's places. Here its cell has 54 Si, 27 Co, Al, C, 3 H and 2 Cl in all, on 1.10 nm², which makes 0.91 of the added species per nm².", "definition": "A binding energy is the energy that takes one electron out of that atom's core shell, with the other electrons relaxed and the nuclei held, as in the main line of an X-ray photoelectron spectrum (XPS). It counts from the Fermi level. For a shift from a gas, the clean face's work function is added. A shift is this line less the other, so that a positive one is a higher binding energy. Its initial-state part is the change in the depth of the shell's Kohn–Sham level without a hole, and its final-state part is the rest, which is negative where the hole is better screened. Satellites, multiplets and vibrations are left out.", "method": "Plane-wave PAW DFT in VASP 6.6.1, in r²SCAN, RPBE and PBEsol, all on that one structure, with a cutoff of 450 eV, real-space projectors, Gaussian smearing of 0.15 eV, a shifted 3×3 mesh, and the Coulomb kernel cut off across the vacuum. The PAW files are Si_GW, Co, Al_GW, C, H and Cl_GW. Each energy is the difference of two self-consistent total energies, with and without the hole (ΔSCF). The hole is spherical and has no spin, and the rest of the core is frozen. The runs have no spin. The electron goes to the Fermi level. Our own classical correction, for a charge and its mirror image with the calculated dipole, takes out the repulsion of the hole's periodic images. Charges are Bader's, from critic2, and count the hole's own. They're only a rough guide to a shift, since a hole makes its atom's basin swell, and the border between two atoms of one element moves easily. So a species' gain of Bader electrons overstates what the hole draws from the slab, most of all where its atom is bonded to the surface. A bond here is a distance within about 0.4 Å of the sum of two covalent radii. For H that is 0.3 Å, so a line's fragment may be named without an H that bridges to the surface.", "scale": "The calculation gives only differences, so each functional is made to match one measured line of each element, which no shift depends on: Al 2p3/2 at 72.7 eV from the Fermi level in aluminium (as given by Preobrajenski et al., 2021); C 1s at 290.84 eV in CH4 gas (as given by Wang and Chong, 2025); Cl 2p3/2 at 207.39 eV in HCl gas (as given by Beach, 1985); Co 2p3/2 at 778.06 eV from the Fermi level in CoTe₂ (as given by Shelke et al., 2025); Si 2p3/2 at 107.1 eV in SiH4 gas (our estimate from the 107.3 eV that Ozaki et al., 2016 give for Si 2p, which we take for the doublet's centre).", "known_errors": "Our lab check was on faces of metals, clean and with atoms or small molecules. r²SCAN missed 19 measured shifts of the substrate's own top atoms by 0.07 eV on average, or 20% of their mean size (RPBE by 0.06 eV and PBEsol by 0.06 eV), and by 0.1 at most, and had the right sign in 15 of the 15 of 0.2 eV or more. It missed 34 binding energies by 0.20 eV on average, or 0.05% (RPBE by 0.26 eV and PBEsol by 0.27 eV), and by 0.7 at most. In a change of those from one species or surface to another it missed by 0.29 eV, or 23% of the changes' mean size. That met our own marks. It had no case like this one, with such a species on this sort of substrate, so these values' errors may be larger. The scale of Al and Co is set in a metallic crystal, and carries over to other materials less well. On such scales r²SCAN's binding energies of gases were off from measurements by -0.1 to +0.1 eV for Sn, -1.2 to -0.3 eV for Ti, -1.1 to -0.3 eV for Cr, +0.3 to +0.4 eV for Fe and +0.2 to +0.9 eV for Co (at most 0.3%), and no other element was tested. A distance between such a line and another element's has that error too, and shifts between like compounds should be surer. On the molecules by which we chose the PAW files, r²SCAN's shifts differed on average from those of all-electron PySCF, whose whole core relaxes, by 0.15 eV for Al (6%; 6 molecules; 0.09 eV in the final-state part alone), 0.05 eV for C (1%; 10 molecules; 0.03 eV in the final-state part alone), 0.09 eV for Cl (3%; 7 molecules; 0.03 eV in the final-state part alone), 0.04 eV for Co (5%; 2 molecules; 0.17 eV in the final-state part alone) and 0.18 eV for Si (7%; 6 molecules; 0.11 eV in the final-state part alone). In tests on Al, Cu or Ru, a line moved by 0.02 eV on average and 0.07 at most with the holes twice as far apart, at the same coverage (6 holes, in PBEsol); by 0.01 eV on average and 0.02 at most with a finer k-mesh (6 holes, in PBEsol); by 0.04 eV on average and 0.14 at most with a cutoff of 600 eV and exact projectors (6 holes, in r²SCAN). At the top of a tall species the holes' distance moved one by 0.11 eV. No thicker slab of a metal was tested. No shift of a surface species from a free molecule was checked against measurements, and such a one also has the error of the face's vacuum level. The lines are for this coverage, and include the field of the species in the other cells. In three PBEsol tests outside metals, a quarter of the coverage moved a line by 0.14 to 0.37 eV, or 14 to 27% of the species' change to the vacuum level. A line also depends on its structure: bonds 0.02 Å shorter moved one molecule's Hf 4f by 0.22 eV.", "substrate": {"about": "Its own lines are of a hole in a supercell of 81 atoms of the bulk crystal, at the slab's calculated lattice. The scales' crystals have lattices of their own, so even a pure metal's line can differ a little from the one that sets its scale.", "binding_energy_eV": {"Co 2p3/2": {"r²SCAN": 778.54, "RPBE": 778.61, "PBEsol": 778.59}, "Si 2p3/2": {"r²SCAN": 99.39, "RPBE": 99.5, "PBEsol": 99.58}}, "clean_face's_work_function_eV": {"r²SCAN": 5.29, "RPBE": 5.06, "PBEsol": 5.2}, "work_function_with_the_species_in_r²SCAN_eV": 5.59}, "lines": [{"line": "Al 2p3/2", "atom": "Al1", "which_is": "Al in AlCl2, bonded to 2 Cl, and to Co of the surface", "atoms_like_it_with_itself": 1, "bond_lengths_ang": {"Cl": [2.11, 2.13], "surface Co": [2.36]}, "height_over_the_clean_face's_outermost_heavy_atom_ang": 1.8, "binding_energy_eV": {"r²SCAN": 73.54, "RPBE": 73.52, "PBEsol": 73.5}, "shifts": [{"from": "free AlMeCl2's Al bonded to C and 2 Cl", "eV": {"r²SCAN": -2.71, "RPBE": -2.78, "PBEsol": -2.68}, "initial-state_part_in_r²SCAN_eV": 0.3, "final-state_part_in_r²SCAN_eV": -3.01}], "in_r²SCAN": {"bader_charge_without_and_with_the_hole_e": [2.13, 1.39], "species'_gain_of_bader_electrons_with_the_hole": 1.51, "correction_for_the_hole's_images_already_included_eV": -0.02}}, {"line": "C 1s", "atom": "C2", "which_is": "C in CH3, bonded to 3 H, and to Si of the surface", "atoms_like_it_with_itself": 1, "bond_lengths_ang": {"H": [1.09, 1.09, 1.09], "surface Si": [1.89]}, "height_over_the_clean_face's_outermost_heavy_atom_ang": 1.9, "binding_energy_eV": {"r²SCAN": 282.97, "RPBE": 283.08, "PBEsol": 283.11}, "shifts": [{"from": "free AlMeCl2's C bonded to 3 H and Al", "eV": {"r²SCAN": -2.11, "RPBE": -2.21, "PBEsol": -2.16}, "initial-state_part_in_r²SCAN_eV": 0.46, "final-state_part_in_r²SCAN_eV": -2.57}], "in_r²SCAN": {"bader_charge_without_and_with_the_hole_e": [-0.78, -1.38], "species'_gain_of_bader_electrons_with_the_hole": 0.45, "correction_for_the_hole's_images_already_included_eV": -0.03}}, {"line": "Cl 2p3/2", "atom": "Cl3", "which_is": "Cl in AlCl2, bonded to Al", "atoms_like_it_with_itself": 2, "bond_lengths_ang": {"Al": [2.11]}, "height_over_the_clean_face's_outermost_heavy_atom_ang": 3.1, "binding_energy_eV": {"r²SCAN": 198.24, "RPBE": 198.31, "PBEsol": 198.35}, "shifts": [{"from": "free AlMeCl2's Cl bonded to Al", "eV": {"r²SCAN": -2.37, "RPBE": -2.45, "PBEsol": -2.36}, "initial-state_part_in_r²SCAN_eV": -0.19, "final-state_part_in_r²SCAN_eV": -2.18}], "in_r²SCAN": {"bader_charge_without_and_with_the_hole_e": [-0.8, -0.04], "species'_gain_of_bader_electrons_with_the_hole": 0.55, "range_of_the_like_atoms'_initial-state_shifts_from_this_one_eV": [0.0, 0.32], "correction_for_the_hole's_images_already_included_eV": -0.11}}, {"line": "Co 2p3/2", "atom": "Co4", "which_is": "surface Co bonded to 7 Si, and to Al of the species", "atoms_like_it_with_itself": 1, "bond_lengths_ang": {"Si": "2.25 to 2.39", "species Al": [2.36]}, "height_over_the_clean_face's_outermost_heavy_atom_ang": -0.5, "binding_energy_eV": {"r²SCAN": 778.49, "RPBE": 778.54, "PBEsol": 778.53}, "shifts": [{"from": "the substrate's own line", "eV": {"r²SCAN": -0.05, "RPBE": -0.07, "PBEsol": -0.06}, "initial-state_part_in_r²SCAN_eV": 0.08, "final-state_part_in_r²SCAN_eV": -0.13}], "in_r²SCAN": {"bader_charge_without_and_with_the_hole_e": [-1.51, -1.12], "correction_for_the_hole's_images_already_included_eV": 0.0}}, {"line": "Si 2p3/2", "atom": "Si5", "which_is": "surface Si bonded to 3 Co and 3 Si, and to C of the species", "atoms_like_it_with_itself": 1, "bond_lengths_ang": {"Co": [2.32, 2.33, 2.33], "Si": [2.58, 2.59, 2.6], "species C": [1.89]}, "height_over_the_clean_face's_outermost_heavy_atom_ang": 0.0, "binding_energy_eV": {"r²SCAN": 98.94, "RPBE": 99.05, "PBEsol": 99.15}, "shifts": [{"from": "the substrate's own line", "eV": {"r²SCAN": -0.45, "RPBE": -0.45, "PBEsol": -0.42}, "initial-state_part_in_r²SCAN_eV": -0.46, "final-state_part_in_r²SCAN_eV": 0.01}], "in_r²SCAN": {"bader_charge_without_and_with_the_hole_e": [1.08, 0.02], "correction_for_the_hole's_images_already_included_eV": 0.0}}], "agreement_of_the_functionals": {"shifts_whose_sign_they_agree_on": 4, "shifts_whose_sign_they_disagree_on": 0, "other_shifts_within_0.1_eV_of_zero_in_one_or_more": 1, "their_mean_span": "0.07 eV, or 4% of the shifts' mean size"}, "clean_face's_top_atoms'_binding_energies_in_r²SCAN_eV": ["Si bonded to 3 Co and 3 Si, 0.0 Å deep: 98.54", "Co bonded to 7 Si, 0.7 Å deep: 778.24", "Si bonded to 4 Co and 3 Si, 1.4 Å deep: 99.23", "Si bonded to 4 Co, 2.9 Å deep: 99.33"], "structure": {"about": "In Å, with z along the outward normal. The atoms with lines are numbered, and the rest of the species and the slab's nearest atoms follow.", "cell_ang": [[11.259, 0.0, 0.0], [-5.629, 9.75, 0.0], [0.0, 0.0, 21.0]], "atoms": ["Al1 0.00 0.00 0.00", "C2 4.06 2.04 0.06", "Cl3 -1.51 0.76 1.26", "Co4 0.21 -0.16 -2.34", "Si5 3.97 2.02 -1.83", "H 3.20 1.53 0.48", "H 4.97 1.54 0.39", "H 4.08 3.08 0.41", "Cl 1.61 -0.77 1.17", "Si 2.11 -1.26 -1.87", "Si -1.69 -1.27 -1.81", "Si 0.22 2.06 -1.84", "Co 2.06 3.11 -2.59", "Si -1.65 0.92 -3.26", "Co 3.95 -0.18 -2.60", "Co 5.87 3.11 -2.62", "Si 0.20 -2.31 -3.27", "Si 2.07 0.93 -3.24", "Si 0.21 -0.16 -4.74", "Si 3.96 4.17 -3.25", "Si 5.84 0.92 -3.24"]}, "run_times": ["the ground state of a slab in VASP, in PBEsol and then RPBE and then r²SCAN (88 atoms): 1,542 s on 16 vCPUs (AMD EPYC).", "a core hole of a slab in VASP, in PBEsol and then RPBE and then r²SCAN, 5 runs (88 atoms): 1,032 to 2,264 s each on 16 vCPUs (AMD EPYC, Intel Xeon)."]}